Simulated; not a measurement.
{"reaction": "La(nacnac)3 → La(nacnac)2 + nacnac", "what": "Loss of nacnac from tris(N,N'-dimethyl-2,4-pentanediiminato)lanthanum as a radical, in the gas", "ligands": {"nacnac": "N,N'-dimethyl-2,4-pentanediiminato"}, "about": "Each species is calculated as one uncharged molecule in vacuum, in its lowest form found, whatever its form in a real solid, liquid or vapour. Molecules are chosen to fill series, and some have never been made.", "series": ["Loss of nacnac from M(nacnac)3 as a radical, in the gas", "Loss of X from LaX3 as a radical, in the gas"], "method": {"program": "The DFT code, in Gaussian basis sets, with all electrons and scalar relativity (X2C).", "structures": "Shapes, conformers and spins were searched with the learned potential OrbMol-v2. The lowest few of each spin were then relaxed in PBE0-D3(BJ), which also gave the harmonic vibrations. That used x2c-TZVPPall on C and H, and the energies' basis on other atoms.", "energies": "Single points on those structures, each with a search for lower electronic states, in x2c-TZVPPall (quadruple zeta from K on) with added diffuse functions, and with no counterpoise correction. Open shells are unrestricted, and so is a singlet where that lowers it. Each species has the spin that is lowest in ωB97M-V, which is the main method. ωB97M(2) is a double hybrid. Its second-order term can fail badly for a partly filled d shell, above all in the first row.", "thermal_terms": "An ideal gas at 1 bar, of rigid rotors with PBE0-D3(BJ)'s unscaled harmonic vibrations. The entropy of modes under about 100 cm⁻¹ is damped by Grimme's formula. Only one conformer counts, so entropies and free energies of floppy molecules are rough. All the methods share these terms, and the spin–orbit shift.", "charges_and_bond_orders": "Intrinsic charges and spin populations come from the DFT code's own form of intrinsic atomic orbitals, and bond orders are Wiberg–Mayer indices in similar orbitals.", "spin_orbit_coupling": "Its shift is that of self-consistent two-component PBE0, in a triple-zeta basis with spin–orbit core potentials on heavy atoms. A light degenerate radical has its first-order lowering instead, and a free F, Cl or Br atom has its hydride's shift plus that lowering (an atom's from the DFT code's built-in PBE atom)."}, "check_against_measurements": "This reaction counts as unchecked, as the check had too few cases like it. On 30 measured transition metals' bond enthalpies (nearly all to F, Cl or methyl, and none of them to Zr or Hf), ωB97M-V is off by a mean of 18 kJ/mol (4.8%), and passes the marks that were set beforehand.", "check_of_the_search": "Of 139 random reactions that were searched again, with 2.5 times the effort and other random starts, 0 of 263 species and 2 of 32 saddles came out over 4 kJ/mol lower. The largest fall in a barrier was 41 kJ/mol (13%). The reaction enthalpies moved by a mean of 0.1 kJ/mol (0.04%). That leaves out 1 whose repeat hadn't ended.", "doubts": ["Some of these results are doubtful; see the notes after them."], "products_less_reactants": {"enthalpy_at_298_K_kJ_per_mol": {"ωB97M-V": 465.4, "PBE0-D3(BJ)": 413.6, "r²SCAN-D4": 401.0, "ωB97M(2)": 455.8}, "agreement": "The 4 values agree on its sign. They span 64 kJ/mol, or 14% of ωB97M-V's.", "its_parts_kJ_per_mol": {"ωB97M-V electronic energy": 481.3, "spin–orbit shift": -0.3, "PBE0-D3(BJ) zero-point energy": -16.5, "heating to 298 K": 1.0}, "PBE0-D3(BJ)_entropy_at_298_K_J_per_mol_K": 226, "ωB97M-V_Gibbs_energy_at_1_bar_kJ_per_mol": {"298 K": 398, "500 K": 351, "700 K": 305}, "D3(BJ)_dispersion's_part_of_PBE0's_value_kJ_per_mol": 56.2}, "the_broken_bond_in_PBE0-D3(BJ)": {"ligand": "nacnac", "binds": "by 2 of its 2 possible donor atoms", "distances_Å": {"La–N": [2.527, 2.529]}, "sum_of_those_bonds'_orders": 0.88, "ligand's_intrinsic_charge_e": -0.41, "ligand's_Bader_charge_e": -0.74, "electronic_energy_to_part_the_unrelaxed_fragments_kJ_per_mol": 502, "their_relaxation_afterwards_kJ_per_mol": {"the rest": -32, "the ligand": -41}}, "ceilings_on_the_rate": {"method": "A rough ceiling, as no path was searched: the equilibrium constant, times the rate at which the two products would rejoin if every collision of hard spheres 5 Å across did so, and at most kT/h. A barrier to rejoining, a change of spin or the need to line up makes the real rate lower, perhaps by powers of ten. It's the forward rate alone, in the high-pressure limit, so a small molecule at a reactor's pressure can be far slower, and a surface far faster. The rates aren't checked against measurements, and an error of 10 kJ/mol changes one 8-fold at 300 °C. The methods share their entropies, whose error can be tenfold too, and isn't in the spread.", "200 °C": {"log10_of_the_rate_per_s": {"ωB97M-V": -29.9, "PBE0-D3(BJ)": -24.1, "r²SCAN-D4": -22.7, "ωB97M(2)": -28.8}, "spread_across_methods_in_powers_of_ten": 7.1, "in_ωB97M-V": {"set_by": "the products' parting", "ΔH_kJ_per_mol": 464, "log10_of_the_prefactor_of_exp(−ΔH/RT)_per_s": 21.4}}, "300 °C": {"log10_of_the_rate_per_s": {"ωB97M-V": -20.9, "PBE0-D3(BJ)": -16.2, "r²SCAN-D4": -15.0, "ωB97M(2)": -20.0}, "spread_across_methods_in_powers_of_ten": 5.9, "in_ωB97M-V": {"set_by": "the products' parting", "ΔH_kJ_per_mol": 463, "log10_of_the_prefactor_of_exp(−ΔH/RT)_per_s": 21.3}}, "400 °C": {"log10_of_the_rate_per_s": {"ωB97M-V": -14.6, "PBE0-D3(BJ)": -10.6, "r²SCAN-D4": -9.6, "ωB97M(2)": -13.9}, "spread_across_methods_in_powers_of_ten": 5.0, "in_ωB97M-V": {"set_by": "the products' parting", "ΔH_kJ_per_mol": 462, "log10_of_the_prefactor_of_exp(−ΔH/RT)_per_s": 21.2}}}, "species": [{"species": "La(nacnac)3", "name": "tris(N,N'-dimethyl-2,4-pentanediiminato)lanthanum", "formula": "C21H39LaN6", "spin": "singlet", "starts_relaxed": {"by the learned potential": 40, "by DFT, until clearly higher": 3}, "in_PBE0-D3(BJ)": {"bonds_to_the_centre": [{"ligand": "nacnac", "count": 2, "binds": "by 2 of its 2 possible donor atoms", "distances_Å": {"La–N": [2.47, 2.541]}, "sum_of_those_bonds'_orders": 0.92, "ligand's_intrinsic_charge_e": -0.38}, {"ligand": "nacnac", "count": 1, "binds": "by 2 of its 2 possible donor atoms", "distances_Å": {"La–N": [2.527, 2.529]}, "sum_of_those_bonds'_orders": 0.88, "ligand's_intrinsic_charge_e": -0.41}], "angles_degrees": {"N–La–N": [71, 72, 83, 89, 94, 100, 115, 116, 145, 168, 169]}, "centre's_charge_e": {"intrinsic": 1.17, "Bader": 2.17}, "dipole_moment_D": 0.08, "highest_filled_level_eV": -4.95, "orbital_gap_eV": 4.31, "zero_point_energy_kJ_per_mol": 1515.3, "entropy_at_298_K_J_per_mol_K": 904, "strongest_harmonic_infrared_bands_[cm⁻¹,km/mol]": [[1426, 505], [1540, 732], [1577, 340], [1623, 1052], [2985, 292]], "atoms_Å": "La 0.000 0.000 0.000; C 1.359 -0.034 -4.605; C 1.346 -0.424 -3.152; N 1.103 0.487 -2.236; C 0.974 1.863 -2.655; C 1.631 -1.778 -2.877; C 1.847 -2.402 -1.642; C 2.435 -3.786 -1.679; N 1.573 -1.842 -0.479; C 1.945 -2.520 0.741; H 0.405 0.423 -4.880; H 2.138 0.706 -4.806; H 1.532 -0.895 -5.247; H 1.863 2.235 -3.178; H 0.107 2.031 -3.304; H 0.838 2.502 -1.776; H 1.829 -2.390 -3.746; H 3.409 -3.802 -1.184; H 2.567 -4.133 -2.702; H 1.799 -4.497 -1.146; H 1.488 -3.512 0.846; H 1.620 -1.925 1.603; H 3.030 -2.646 0.846; C -1.490 0.221 4.710; C -0.595 0.422 3.516; N -0.977 -0.015 2.333; C -2.269 -0.660 2.226; C 0.616 1.086 3.760; C 1.633 1.432 2.858; C 2.822 2.146 3.444; N 1.601 1.169 1.567; C 2.733 1.569 0.758; H -1.034 0.611 5.616; H -2.450 0.722 4.563; H -1.709 -0.839 4.859; H -2.331 -1.595 2.798; H -2.471 -0.908 1.178; H -3.096 -0.020 2.554; H 0.788 1.377 4.787; H 2.697 2.312 4.511; H 2.975 3.112 2.957; H 3.736 1.568 3.289; H 2.867 2.657 0.715; H 3.679 1.134 1.098; H 2.591 1.220 -0.272; C -3.135 2.452 -2.691; C -2.442 1.268 -2.074; N -1.800 1.413 -0.930; C -1.867 2.675 -0.232; C -2.533 0.056 -2.769; C -2.222 -1.248 -2.328; C -2.616 -2.365 -3.255; N -1.651 -1.528 -1.178; C -1.529 -2.915 -0.792; H -2.438 3.281 -2.840; H -3.582 2.195 -3.649; H -3.925 2.821 -2.032; H -2.884 2.931 0.091; H -1.260 2.620 0.679; H -1.488 3.520 -0.820; H -3.023 0.109 -3.731; H -3.038 -1.983 -4.182; H -3.354 -3.022 -2.788; H -1.745 -2.980 -3.494; H -0.872 -3.486 -1.458; H -1.094 -2.978 0.211; H -2.495 -3.432 -0.748"}}, {"species": "La(nacnac)2", "name": "bis(N,N'-dimethyl-2,4-pentanediiminato)lanthanum", "formula": "C14H26LaN4", "spin": "doublet", "⟨S²⟩_in_ωB97M-V": 0.759, "starts_relaxed": {"by the learned potential": 32, "by DFT, until clearly higher": 3}, "in_PBE0-D3(BJ)": {"bonds_to_the_centre": [{"ligand": "nacnac", "count": 2, "binds": "by 2 of its 2 possible donor atoms", "distances_Å": {"La–N": [2.414, 2.419]}, "sum_of_those_bonds'_orders": 1.17, "ligand's_intrinsic_charge_e": -0.49}], "angles_degrees": {"N–La–N": [76, 127, 128, 129]}, "centre's_charge_e": {"intrinsic": 0.99, "Bader": 1.86}, "centre's_intrinsic_spin_population": 0.56, "dipole_moment_D": 0.04, "highest_filled_level_eV": -2.55, "orbital_gap_eV": 1.71, "zero_point_energy_kJ_per_mol": 1002.3, "entropy_at_298_K_J_per_mol_K": 694, "strongest_harmonic_infrared_bands_[cm⁻¹,km/mol]": [[821, 318], [1391, 343], [1419, 1080], [1524, 385], [3036, 430]], "atoms_Å": "La 0.000 0.000 0.000; C 4.658 0.294 1.214; C 3.369 -0.307 0.725; N 2.271 0.448 0.687; C 2.347 1.824 1.114; C 3.410 -1.653 0.333; C 2.400 -2.490 -0.162; C 2.796 -3.903 -0.492; N 1.138 -2.105 -0.353; C 0.183 -3.054 -0.870; H 5.464 -0.436 1.191; H 4.956 1.149 0.600; H 4.561 0.662 2.240; H 2.636 1.941 2.166; H 1.356 2.297 1.015; H 3.035 2.432 0.514; H 4.380 -2.122 0.428; H 3.850 -4.074 -0.286; H 2.215 -4.624 0.091; H 2.613 -4.132 -1.546; H 0.033 -3.924 -0.219; H -0.803 -2.572 -0.965; H 0.434 -3.430 -1.869; C -3.086 2.557 -2.683; C -2.542 1.808 -1.498; N -1.325 1.268 -1.570; C -0.559 1.419 -2.784; C -3.370 1.725 -0.369; C -3.161 1.111 0.874; C -4.277 1.217 1.876; N -2.048 0.455 1.203; C -1.943 -0.137 2.515; H -4.085 2.938 -2.481; H -2.446 3.404 -2.946; H -3.140 1.916 -3.568; H -1.034 0.963 -3.661; H -0.336 2.463 -3.035; H 0.416 0.917 -2.670; H -4.328 2.217 -0.475; H -5.117 1.777 1.470; H -3.944 1.719 2.790; H -4.639 0.229 2.174; H -1.999 0.593 3.332; H -2.698 -0.909 2.710; H -0.965 -0.635 2.618"}}, {"species": "nacnac", "name": "the neutral radical of the N,N'-dimethyl-2,4-pentanediiminato ligand", "formula": "C7H13N2", "smiles": "C[N]C(C)=CC(C)=NC", "spin": "doublet", "⟨S²⟩_in_ωB97M-V": 0.799}], "notes_on_the_results": {"doubts": ["Without the double hybrid the functionals' values of the reaction energy still span 64 kJ/mol, and no CCSD(T) decides between them."]}, "run_times": ["search over shapes, conformers and spins, with the learned potential OrbMol-v2, 3 runs (22 to 67 atoms): 84 to 724 s each on 4 vCPUs (AMD EPYC, Intel Xeon).", "PBE0-D3(BJ) relaxations and vibrations, in the DFT code (67 atoms): 133 s on one H200.", "single points in four functionals, with PBE0's charges and bond orders, in the DFT code (67 atoms): 49 s on one H200.", "PBE0-D3(BJ) relaxations and vibrations, in the DFT code (45 atoms): 1,829 s on 32 vCPUs (AMD EPYC).", "single points in four functionals, with PBE0's charges and bond orders, in the DFT code (45 atoms): 738 s on 32 vCPUs (AMD EPYC).", "PBE0-D3(BJ) relaxations and vibrations, in the DFT code (22 atoms): 94 s on 8 vCPUs (AMD EPYC).", "single points in four functionals, with PBE0's charges and bond orders, in the DFT code (22 atoms): 58 s on 8 vCPUs (AMD EPYC).", "PBE0 single points without and with spin–orbit coupling, in the DFT code (67 atoms): 45 s on 32 vCPUs (AMD EPYC).", "PBE0 single points without and with spin–orbit coupling, in the DFT code (45 atoms): 467 s on 16 vCPUs (AMD EPYC).", "PBE0 single points without and with spin–orbit coupling, in the DFT code (22 atoms): 46 s on 8 vCPUs (AMD EPYC).", "PBE0-D3(BJ) single points of the two unrelaxed fragments, in the DFT code (45 atoms): 77 s on 32 vCPUs (Intel Xeon)."]}